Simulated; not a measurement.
{"formula": "Mg2MnPd9", "space_group": "P4/mmm", "property": "magnetic ground state among collinear orders", "method": {"name": "r²SCAN", "program": "dft", "known_error": "On metals of V to Ni other than oxides and halides in our tests, it told rightly whether a magnet has a net moment or is an antiferromagnet in 82 of 96, made strong magnets' net moments 14% too large on average, and gave moments to 13 of 22 that have no magnetic order. Its competing phases and elements may have used any of our builds. Put on one zero, their energies agreed within 0.13 meV per atom in nine of ten, but about one magnetic run in fifty ended in another state."}, "notes": ["The moments are spins alone, and a site's is that within a sphere whose radius is about 0.4 of its atom's shortest bond.", "A label such as Pd1 counts that element's sites, in the structure's order.", "Plain r²SCAN's moments in the antiferromagnetic metals that we tested were about right where the measured ones are large, but 1 to 2 μB too high where those are about 2 μB or less. Plain r²SCAN also gives moments, small or large, to many metals that have no magnetic order."], "caution": "Some of these results are doubtful; see the notes after them.", "values": {"magnetic_order": "antiferromagnetic", "kind_of_order_is_decided_in_this_method": true, "net_moment_μB_per_formula_unit": 0.0, "site_moments_μB": {"Mn": [4.17, -4.17], "Pd1": [0.19, -0.19], "Pd3": [0.06, -0.06], "Pd4": [0.14, -0.14]}, "list_of_orders": [{"order": "the ground state's order (spins opposed in none of the Mn–Mn pairs at 3.93 Å and all at 11.74 Å)", "energy_meV_per_magnetic_atom": -6.8}, {"order": "spins opposed in 1/4 of the Mn–Mn pairs at 3.93 Å and all at 11.74 Å", "energy_meV_per_magnetic_atom": -1.2}, {"order": "parallel spins", "energy_meV_per_magnetic_atom": 0}, {"order": "spins opposed in half of the Mn–Mn pairs at 3.93 Å and all at 11.74 Å", "energy_meV_per_magnetic_atom": 24}, {"order": "spins opposed in all of the Mn–Mn pairs at 3.93 Å and none at 11.74 Å", "energy_meV_per_magnetic_atom": 49}]}, "structure": {"cell": {"a": 3.919, "c": 11.772}, "sites": [["Mg", "2g", 0, 0, 0.3328], ["Mn", "1a", 0, 0, 0], ["Pd", "1c", 0.5, 0.5, 0], ["Pd", "2e", 0, 0.5, 0.5], ["Pd", "2h", 0.5, 0.5, 0.3319], ["Pd", "4i", 0, 0.5, 0.1641]], "relaxed_in": "r²SCAN", "starting_structure": "a calculated one from the Alexandria database"}, "ground_state": {"method": "r²SCAN", "program": "dft", "energy_above_hull_meV_per_atom": 7}, "notes_on_the_results": {"notes": ["By their coarse meshes of k-points, the list's energies can be several meV off.", "Spins are parallel out to 11.09 Å, and opposed in 1/3 of the Mn–Mn pairs at 11.76 Å and in half at 12.40 Å. The spins form alternating (001) layers, 11.8 Å apart.", "This is the lowest state found from seven collinear starts. The list's distances and energies, per Mn, are from rougher runs with fewer k-points, on the structure relaxed from parallel spins. With the two compared states relaxed and with the full k-points, this state lies 6.7 meV per Mn below parallel spins. The list leaves out further states, from +30 up."]}}